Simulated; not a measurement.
{"formula": "VCrGa", "space_group": "I4mm", "property": "relaxed structure and formation energy", "method": {"name": "r²SCAN", "program": "dft", "known_error": "On alloys and other crystals with few anions or none in our tests, it missed measured formation enthalpies by 0.05 eV per atom and volumes by 1.5% on average. Its competing phases and elements may have used any of our builds. Put on one zero, their energies agreed within 0.13 meV per atom in nine of ten, but about one magnetic run in fifty ended in another state."}, "notes": ["A learned potential took the relaxation's first steps, and DFT finished it. No distortion of lower symmetry was looked for, except any that an order of spins or orbitals brings, so the crystal may be unstable against one.", "The hull is built from a list of measured and predicted phases of these elements, in the same method. Most of those were relaxed by a learned potential and then loosely by DFT, which in a few left the potential's cell as it was.", "In our tests the cohesive energies of 22 transition metals missed by 0.4 eV per atom on average, and a compound carries its elements' errors in proportion.", "The formation energy is relative to bcc V, antiferromagnetic bcc Cr and α-Ga.", "Our list of phases has no other structure of this formula, so none was compared.", "r²SCAN puts the magnetic metals Cr, Fe and Co too low in energy beside many of their compounds, so one that has been made can seem unstable, most of all where that element is among its competing phases. In our tests, the formation energies of CoSb, Co₂P, Zr₂Co, HfCo₂, FeGe, FeSi and Cr₃Si lay about 0.1 to 0.2 eV per atom above measured ones, but those of Pt's alloys with Cr or Fe (CrPt₃, FePt, FePt₃ and Fe₃Pt) lay about as far below.", "r²SCAN can choose the wrong magnetic order, or give one to a crystal that really has none."], "caution": "Some of these results are doubtful; see the notes after them.", "values": {"formation_energy_eV_per_atom": -0.208, "energy_above_hull_meV_per_atom": 0, "cohesive_energy_eV_per_atom": 3.87, "band_gap_eV": 0.24, "gap_is_direct": false, "least_direct_gap_eV": 0.68, "density_g_per_cm3": 6.93, "volume_Å3_per_atom": 13.79, "magnetic_order": "ferrimagnetic", "kind_of_order_is_decided_in_this_method": true, "net_moment_μB_per_formula_unit": 0.0, "dimensions_of_bonding": 3, "is_polar": true, "nearest_neighbours_Å": {"V–Cr": 2.55, "Cr–Ga": 2.65}, "neighbours": {"V": "5 Cr (4 at 2.55 and 1 at 2.94 Å), 5 Ga (4 at 2.68 and 1 at 2.70 Å) and 4 V at 3.14 Å", "Cr": "5 V (4 at 2.55 and 1 at 2.94 Å) and 5 Ga (4 at 2.65 and 1 at 2.74 Å)", "Ga": "5 Cr (4 at 2.65 and 1 at 2.74 Å), 5 V (4 at 2.68 and 1 at 2.70 Å) and 4 Ga at 3.14 Å"}, "shortest_distances_of_other_pairs_Å": {"Cr–Cr": 3.14}, "lowest_mixture_of_other_formulas": [{"formula": "VGa", "space_group": "P4/mmm", "share_of_atoms": 0.667, "formation_energy_eV_per_atom": -0.301, "structure_is_by_analogy": true}, {"formula": "Cr", "share_of_atoms": 0.333}], "energy_above_that_mixture_meV_per_atom": -7}, "structure": {"cell": {"a": 3.143, "c": 8.374}, "sites": [["V", "2a", 0, 0, 0], ["Cr", "2a", 0, 0, 0.3507], ["Ga", "2a", 0, 0, 0.6781]], "relaxed_in": "r²SCAN", "before_relaxation": {"source": "a calculated one from the Alexandria database", "space_group": "I4mm", "cell": {"a": 3.092, "c": 8.341}, "sites": [["V", "2a", 0, 0, 0], ["Cr", "2a", 0, 0, 0.3602], ["Ga", "2a", 0, 0, 0.6831]]}}, "notes_on_the_results": {"notes": ["The relaxed crystal is itself among the listed phases, one from Alexandria.", "The band gap runs from the top of the valence bands at the zone-boundary point k = (0.5, 0.5, 0.5) in the spin of the positive moments to the bottom of the conduction bands at a point near k = (0.4, 0.39, 1) in the other. The least direct gap within one spin lies at a point near k = (0.4, 0.4, 0). Here k is in the reciprocal axes of the conventional cell.", "Calculated moments can open a gap as narrow as this crystal's in one that is really a metal, as r²SCAN's do in TaSe₂, though a real gap may also be wider."]}, "run_times": {"relaxation_and_ground_state": ["The learned potential PET-OMat, first guess at the structure, which DFT may not use (3 atoms): 9 s on 4 vCPUs (AMD EPYC).", "r²SCAN single point, 2 runs (spin-polarised): 18 s (3 atoms, 243 k-points) and 2.5 min (12 atoms, 128 k-points, light settings) on 4 vCPUs (AMD EPYC).", "r²SCAN relaxation (3 atoms, 512 k-points, spin-polarised, 7 steps): 14 s on 4 vCPUs (AMD EPYC).", "r²SCAN single point, 13 runs: from 6 s (3 atoms, 512 k-points, light settings) to 22 s (6 atoms, 288 k-points, spin-polarised, light settings) on 4 vCPUs (AMD EPYC), summing to 2.6 min.", "r²SCAN single point with band energies, 3 runs (3 atoms, 864 k-points, spin-polarised): from 11 s (bands at 37 k-points) to 19 s (bands at 288 k-points) on 4 vCPUs (AMD EPYC), summing to 42 s.", "Together these used 26 vCPU-minutes."]}}